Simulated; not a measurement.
{"series": "on bare Ru(0001): MF₆ dissociates at its bond to F", "what_changes": "the central atom M", "about": "These values are gathered from the members' own records, and the series may have further members that aren't given here. A pair of members is compared in the methods that have both. The methods disagree on it if two put it in opposite orders, each by more than any stated margin, and it's otherwise too close to tell if one is within that margin. Signs are counted likewise. A percentage is null where the mean size is within the margin. Agreement between methods doesn't show that they're right.", "quantities": [{"quantity": "the adsorption energy, in eV", "methods_and_checks": ["Plane-wave PAW DFT on slabs in the DFT code, with no zero-point terms. A learned potential proposed the structures, r²SCAN+rVV10 converged them, and any other method is a single point on those. This sort of step missed our check against measurements. Against 10 barriers from the gas to the dissociation of H₂, CH₄ and NH₃ on elemental metals, derived from experiments, r²SCAN+rVV10 was off by 0.34 eV on average (55% of their mean size), and too low in 9. Of 24 differences over 0.3 eV between those cases, r²SCAN+rVV10 had the right sign in 24, and was off by 0.26 eV (35%) on average. Most of the references are for a rigid face, where ours relaxes. That of H₂ on Ru is on the way in from the gas, where ours is a later saddle. No precursor was checked. RPBE has no dispersion term, so can put a state that dispersion binds, as it does a large adsorbed molecule, far too high. The methods' agreement is therefore also counted without it."], "members": [{"member": "Mo", "note": "Its own record lists a doubt.", "r²SCAN+rVV10": -2.33, "rev-vdW-DF2": -1.5, "RPBE": 0.22}, {"member": "W", "note": "Its own record lists a doubt. Its path starts with one bond already parted, for which no saddle was located.", "r²SCAN+rVV10": -1.29, "rev-vdW-DF2": -0.62, "RPBE": 0.94}], "agreement": {"margin": 0.03, "all methods but RPBE": {"on_each_member's_sign": {"agree": 2, "disagree": 0}, "on_each_pair's_order": {"agree": 1, "disagree": 0}}, "all methods": {"on_each_member's_sign": {"agree": 0, "disagree": 2}, "on_each_pair's_order": {"agree": 1, "disagree": 0}}, "rev-vdW-DF2 against r²SCAN+rVV10": {"on_each_member's_sign": {"agree": 2, "disagree": 0}, "on_each_pair's_order": {"agree": 1, "disagree": 0}, "mean_difference": 0.75, "mean_absolute_difference_as_percent_of_the_mean_size": 41.4, "mean_absolute_difference_in_changes_between_members_as_percent_of_their_mean_size": 15.4}, "RPBE against r²SCAN+rVV10": {"on_each_member's_sign": {"agree": 0, "disagree": 2}, "on_each_pair's_order": {"agree": 1, "disagree": 0}, "mean_difference": 2.39, "mean_absolute_difference_as_percent_of_the_mean_size": 132.0, "mean_absolute_difference_in_changes_between_members_as_percent_of_their_mean_size": 30.8}}}, {"quantity": "the reaction energy, in eV", "methods_and_checks": ["Plane-wave PAW DFT on slabs in the DFT code, with no zero-point terms. A learned potential proposed the structures, r²SCAN+rVV10 converged them, and any other method is a single point on those. This sort of step missed our check against measurements. Against 10 barriers from the gas to the dissociation of H₂, CH₄ and NH₃ on elemental metals, derived from experiments, r²SCAN+rVV10 was off by 0.34 eV on average (55% of their mean size), and too low in 9. Of 24 differences over 0.3 eV between those cases, r²SCAN+rVV10 had the right sign in 24, and was off by 0.26 eV (35%) on average. Most of the references are for a rigid face, where ours relaxes. That of H₂ on Ru is on the way in from the gas, where ours is a later saddle. No precursor was checked. RPBE has no dispersion term, so can put a state that dispersion binds, as it does a large adsorbed molecule, far too high. The methods' agreement is therefore also counted without it."], "members": [{"member": "Mo", "note": "Its own record lists a doubt.", "r²SCAN+rVV10": -2.96, "rev-vdW-DF2": -2.09, "RPBE": -0.46}, {"member": "W", "note": "Its own record lists a doubt.", "r²SCAN+rVV10": -1.63, "rev-vdW-DF2": -0.9, "RPBE": 0.73}], "agreement": {"margin": 0.03, "all methods but RPBE": {"on_each_member's_sign": {"agree": 2, "disagree": 0}, "on_each_pair's_order": {"agree": 1, "disagree": 0}}, "all methods": {"on_each_member's_sign": {"agree": 1, "disagree": 1}, "on_each_pair's_order": {"agree": 1, "disagree": 0}}, "rev-vdW-DF2 against r²SCAN+rVV10": {"on_each_member's_sign": {"agree": 2, "disagree": 0}, "on_each_pair's_order": {"agree": 1, "disagree": 0}, "mean_difference": 0.8, "mean_absolute_difference_as_percent_of_the_mean_size": 34.9, "mean_absolute_difference_in_changes_between_members_as_percent_of_their_mean_size": 10.5}, "RPBE against r²SCAN+rVV10": {"on_each_member's_sign": {"agree": 1, "disagree": 1}, "on_each_pair's_order": {"agree": 1, "disagree": 0}, "mean_difference": 2.43, "mean_absolute_difference_as_percent_of_the_mean_size": 105.9, "mean_absolute_difference_in_changes_between_members_as_percent_of_their_mean_size": 10.5}}}]}